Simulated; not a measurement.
{"formula": "MgTe2", "space_group": "Pa-3", "property": "point defect", "of": {"defect": "Te vacancy"}, "method": {"name": "HSE06 supercell at one k-point, with the atoms held where r²SCAN+rVV10 left them after a search in PBEsol, and corrected for its size", "program": "VASP 6.6.1, with our DFT code for the band gap and the permittivities, and pydefect 0.10.1 for the correction", "known_error": "Seven anion vacancies' levels were 0.5 eV from measured ones on average."}, "notes": ["Charges from +2 to −2 were calculated, in a supercell of 48 atoms whose images lie 12.2 Å apart. There, at one mean-value k-point, away from Γ, VASP relaxed 14 defect structures with PBEsol, and then, with r²SCAN+rVV10, the best at each charge that the defect held. A relaxation stops, often at its first step in the second functional, once it is predicted to gain under 4 meV more in the first or 8 meV in the second, and that gain is counted. One that runs out of steps may have up to 50 meV left. The size correction (after Kumagai and Oba) uses a static permittivity of 12.5.", "The remaining notes are on the crystal's structure and ground state.", "The gap in r²SCAN+rVV10 is typically 20 to 30% too narrow, by our tests."], "caution": "Some of these results are doubtful; see the notes after them.", "structure": {"cell": {"a": 7.044}, "sites": [["Mg", "4a", 0, 0, 0], ["Te", "8c", 0.3868, 0.3868, 0.3868]], "relaxed_in": "r²SCAN+rVV10", "starting_structure": "a measured one from the Crystallography Open Database"}, "values": {"host_band_gap_eV": 1.82, "stable_charges": [0], "further_charges_may_be_stable": true, "transition_levels": []}, "ground_state": {"method": "r²SCAN+rVV10", "program": "our DFT code", "energy_above_hull_meV_per_atom": 0, "magnetic_order": "none"}, "notes_on_the_results": {"notes": ["VASP then ran HSE06 on two of the defect's structures and on the perfect cell, with the atoms held. Those are the states that were stable in r²SCAN or might become so, and the hybrid hasn't tested any other charge. The valence-band top is the perfect cell's highest level, moved by r²SCAN's step from its k-point to the true top, and the gap of 1.8 eV is HSE06's by our DFT code. These values leave out spin–orbit coupling, which narrows the ground state's gap by 0.07 eV.", "A charge of −2 isn't counted, since its last carriers may belong to the host, and stay near the defect only in so small a cell. But it may be a real state of the defect.", "As the Fermi level rises through the gap, the defect's charge seems to go from 0 to −2. (0/−2) isn't settled, and came out 1.76 eV above the valence-band top and 0.06 eV below the conduction-band bottom. It takes more than one electron at once (negative U), and there the charge −1 lies at most 0.06 eV higher (as 0 with a free electron). No positive state was found to be stable in the gap.", "Counting from the valence-band top, the study from r²SCAN+rVV10's energies, in the same gap, has no level in the gap.", "At a charge of 0, its nearest Te (at first 2.76 Å away) moves about 0.55 Å inwards, and its 3 nearest Mg (at first 2.95 Å away) move about 0.2 Å outwards. At a charge of −2, its nearest Te (at first 2.76 Å away) moves about 0.55 Å inwards, and its 3 nearest Mg (at first 2.95 Å away) move by 0.1 to 0.4 Å outwards.", "That near the conduction-band bottom, and at so high a charge, (0/−2) may not lie in the gap at all, given the error of the correction for the cell's size."]}, "run_times": {"this_property": ["Our DFT code, r²SCAN single point, 2 runs (12 atoms): 5 s (32 k-points) and 13 s (108 k-points) on 4 vCPUs.", "Our DFT code, r²SCAN single point with band energies, 3 runs (12 atoms): from 7 s (32 k-points, bands at 9 k-points) to 11 s (32 k-points, bands at 33 k-points) on 4 vCPUs, summing to 26 s.", "Our DFT code, HSE06 single point with band energies (12 atoms, 54 k-points, bands at 1 k-point): 61 s on 16 vCPUs (AMD EPYC).", "Our DFT code, r²SCAN DFPT Γ-point phonons, permittivity and Born charges with their ground state (12 atoms, 5×5×5 k-mesh, further k-points of its own for the field's response): 54 s on 16 vCPUs (AMD EPYC).", "pydefect, finite-size charge corrections, 13 runs: 2 to 3 s each on 4 vCPUs (AMD EPYC), summing to 38 s.", "Its runs, timed or not, include those on the perfect crystal, and the semilocal search for the defect's structures."]}}